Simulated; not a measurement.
{"material": "amorphous SiO₂/largely crystalline HfO₂ with an oxide layer of 50% Ca and 50% La", "family": "dipole layers between amorphous silica and largely crystalline hafnia", "design": {"dopant": "Ca", "codopant": "La", "share": 50}, "added_cations_1e14_per_cm2": {"Ca": 3.63, "La": 3.63}, "method": "Learned potentials made this structure. NEP89 quenched the two films, and PET-MAD relaxed them, and then, with every mass set to 25 u, melted the middle of the stack at 5000 K, held it at 3200 K for 4.5 ps, cooled it to 1400 K in 9 ps and then to 100 K, and relaxed it. r²SCAN at 500 eV (PAW, Γ point, dipole correction) then relaxed it for up to 12 steps, towards 0.12 eV/Å. Atoms tagged 0 stayed where the potentials put them, and those tagged 2 moved as one body. The undoped stacks' and crystalline oxides' values were calculated beforehand in the DFT code, with the same PAW files. A threshold shift is the vacuum step of a blank, which is the same stack with a layer of HfO₂, less this stack's.", "check_against_measurements": "This method missed its check: for six elements, differences between mean shifts were 0.32 V off, where 0.25 was allowed and predicting no change gives 0.44. That supports a large change's direction, and not its size. The other quantities are unchecked. No measured shift was compared for Ca.", "limits": "There is no silicon channel, gate metal or fixed charge, and the layer was put at the interface by hand. The potentials have no explicit long-range electrostatics. PET-MAD's energies favour large dipoles more than r²SCAN's do, so it probably exaggerates differences between layers. The slab's free faces can set its gap. The melt's height is fixed by an assumed volume for each oxide, which the added thickness mostly repeats.", "note": "This is one small glass. Its step scatters from glass to glass by 0.6 to 1.2 V, depending on the layer, so only the mean of many is a prediction. A state's shares are as the DFT code divides it among the atoms, and another division would give other shares.", "zero_of_the_shifts": "The blank only adds HfO₂ to HfO₂, which should shift nothing, yet its vacuum step lies 0.26 ± 0.05 V from that of the stack with no layer, for an unknown cause. So the zero of these shifts is unsure by about that much, and those from the blank were mostly more negative than the measured ones.", "threshold_shift_of_all_cells_V": {"mean": -0.722, "standard_error": 0.076, "cells": 127, "mean_from_the_stack_with_no_layer": -0.454}, "r2SCAN": {"vacuum_step_hafnia_less_silica_eV": -0.689, "slab_gap_eV": 4.092, "highest_filled_state_shares": {"O": 0.93, "Si": 0.0, "Hf": 0.03, "La": 0.0, "Ca": 0.03}, "lowest_empty_state_shares": {"O": 0.4, "Si": 0.0, "Hf": 0.58, "La": 0.01, "Ca": 0.0}, "threshold_shift_V": -1.013, "largest_force_left_eV_per_angstrom": 1.305, "dopants": {"Ca": {"effective_coordination_number": 5.08, "oxygen_bond_angstrom": 2.361, "share_of_its_oxygens_on_Si": 0.37, "share_of_its_oxygens_on_Hf": 0.58}, "La": {"effective_coordination_number": 5.14, "oxygen_bond_angstrom": 2.404, "share_of_its_oxygens_on_Si": 0.24, "share_of_its_oxygens_on_Hf": 0.76}}, "Si_O_Si_bridges": 45, "oxygens_on_one_Si": 6, "O_O_bonds": 0}, "structure_from_the_learned_potentials": {"cell_angstrom": [10.5, 10.5, 29.0], "elements": "O O O O O Si Si Si Si O Si Si O O O O O O O O Si Si O O Si Si O O O O Si O O Si Si O O Si O O Si Si Si Si O Si O O O O O O Si Si O O O Si O O O O O Si O O O O O Si O O Hf O Hf Hf Hf Hf O O O O O O O O O O O Hf O O O O O O O O O O O O O O Hf Hf Hf O O O O O Hf Hf Hf O O O O O Hf Hf Hf Hf Hf Hf O Hf O Hf Hf O O O O O Hf Hf O O Hf O O O La Ca O O La Ca O Ca La O O O O Ca O La O O", "tags": "011010011110010011100101011000111100001111111011100001110000000000111001221111211121211221222121121212211212212121211212122122221122111121222112111111111111111111", "positions_angstrom": [[1.5, 6.109, 8.64], [9.704, 10.158, 12.26], [7.499, 9.291, 11.355], [9.453, 1.032, 5.313], [1.734, 10.248, 11.966], [4.208, 8.184, 6.318], [9.647, 2.476, 6.108], [0.512, 0.534, 12.765], [1.963, 8.852, 11.039], [5.723, 7.426, 11.616], [7.248, 4.262, 9.604], [3.072, 6.487, 8.507], [7.533, 4.379, 8.009], [0.52, 1.988, 12.013], [8.498, 3.562, 5.695], [2.8, 2.696, 7.632], [2.116, 1.65, 9.854], [0.748, 3.96, 10.394], [1.757, 7.727, 12.131], [9.347, 2.106, 7.671], [7.524, 4.675, 6.423], [10.038, 4.926, 10.954], [7.769, 8.031, 7.752], [2.868, 3.134, 11.853], [6.704, 9.218, 7.782], [0.335, 7.164, 9.008], [7.86, 7.646, 13.385], [3.265, 4.152, 5.548], [8.193, 6.123, 6.039], [9.105, 8.671, 5.512], [1.571, 2.694, 10.991], [10.241, 5.191, 12.532], [9.056, 0.461, 9.836], [6.233, 1.942, 11.353], [9.963, 10.041, 5.825], [0.976, 9.902, 5.305], [5.645, 8.907, 6.597], [2.952, 1.328, 8.497], [5.486, 2.787, 12.507], [3.748, 4.329, 14.052], [6.722, 8.366, 12.486], [5.112, 6.186, 10.8], [8.467, 0.073, 11.308], [4.162, 3.756, 12.606], [9.988, 6.413, 10.185], [2.338, 2.895, 6.076], [5.315, 0.586, 11.117], [3.814, 6.639, 9.938], [6.299, 5.532, 9.912], [3.351, 7.867, 7.671], [0.69, 3.065, 5.944], [9.98, 10.101, 7.447], [4.397, 5.188, 6.186], [4.766, 10.135, 9.891], [5.833, 9.16, 9.177], [4.594, 5.081, 11.816], [5.934, 4.643, 5.983], [2.359, 10.478, 5.92], [3.961, 5.355, 7.754], [3.424, 9.337, 5.498], [2.252, 0.192, 7.552], [2.692, 1.472, 5.326], [4.458, 0.77, 8.761], [8.807, 7.499, 6.645], [10.143, 7.243, 7.508], [4.354, 6.725, 5.571], [1.004, 8.517, 9.702], [8.608, 4.274, 10.493], [6.483, 2.86, 10.028], [9.003, 0.622, 8.228], [7.481, 0.161, 7.799], [3.482, 9.332, 10.496], [3.974, 4.941, 23.266], [5.124, 3.19, 23.691], [8.167, 8.428, 19.384], [0.351, 2.861, 17.74], [10.396, 6.896, 17.374], [3.445, 1.178, 16.053], [10.373, 3.2, 23.695], [1.444, 10.206, 20.093], [6.408, 8.529, 18.106], [1.596, 2.966, 19.788], [2.681, 3.197, 23.642], [4.555, 4.758, 18.215], [5.444, 4.941, 21.877], [9.298, 6.651, 19.284], [1.413, 6.794, 20.097], [5.443, 8.443, 21.874], [10.37, 10.198, 23.69], [5.55, 10.442, 18.407], [7.928, 10.197, 23.64], [7.97, 8.447, 21.683], [5.444, 1.444, 21.872], [1.724, 1.225, 17.67], [2.679, 10.194, 23.637], [6.806, 10.272, 20.029], [7.166, 4.962, 18.043], [2.723, 1.449, 21.682], [9.527, 1.348, 17.652], [2.721, 8.448, 21.678], [8.384, 10.358, 15.465], [5.121, 10.193, 23.687], [5.118, 6.691, 23.69], [6.797, 6.68, 20.029], [5.651, 6.552, 18.289], [1.309, 10.199, 22.164], [2.619, 1.229, 19.489], [7.972, 4.945, 21.685], [10.369, 6.696, 23.691], [9.29, 10.023, 19.606], [7.927, 6.7, 23.64], [1.335, 8.253, 17.73], [6.562, 3.193, 22.165], [8.446, 1.29, 19.506], [1.312, 3.2, 22.166], [4.442, 1.854, 18.74], [10.342, 6.666, 15.396], [7.973, 1.449, 21.684], [5.296, 6.568, 16.302], [7.931, 3.197, 23.642], [5.893, 3.232, 18.259], [3.971, 8.442, 23.263], [9.222, 8.446, 23.268], [8.351, 4.911, 19.651], [6.558, 6.693, 22.166], [9.225, 4.946, 23.269], [2.677, 6.698, 23.633], [3.977, 1.443, 23.266], [6.876, 3.257, 20.064], [4.14, 4.656, 15.965], [6.56, 10.194, 22.165], [0.193, 8.448, 21.878], [8.913, 8.264, 17.39], [7.02, 1.469, 18.024], [2.646, 9.922, 15.598], [5.705, 3.229, 16.264], [9.225, 1.448, 23.269], [2.342, 8.463, 19.533], [0.195, 1.452, 21.878], [2.722, 4.943, 21.68], [1.307, 6.697, 22.162], [5.189, 0.06, 16.467], [2.7, 3.29, 16.499], [0.193, 4.947, 21.876], [7.152, 8.558, 15.56], [0.291, 10.2, 16.4], [10.099, 3.226, 15.913], [7.669, 1.38, 11.9], [2.47, 5.049, 19.166], [3.762, 10.159, 13.285], [2.569, 5.916, 16.052], [10.096, 7.425, 12.973], [0.99, 4.671, 14.768], [3.824, 7.234, 18.781], [0.475, 4.968, 17.836], [3.739, 1.568, 14.258], [5.804, 9.173, 13.557], [3.28, 7.972, 16.39], [3.748, 9.926, 19.052], [8.059, 1.905, 15.758], [9.42, 3.21, 19.345], [0.501, 0.627, 14.327]]}, "structure_after_r2SCAN": {"cell_angstrom": [10.5, 10.5, 29.0], "elements": "O O O O O Si Si Si Si O Si Si O O O O O O O O Si Si O O Si Si O O O O Si O O Si Si O O Si O O Si Si Si Si O Si O O O O O O Si Si O O O Si O O O O O Si O O O O O Si O O Hf O Hf Hf Hf Hf O O O O O O O O O O O Hf O O O O O O O O O O O O O O Hf Hf Hf O O O O O Hf Hf Hf O O O O O Hf Hf Hf Hf Hf Hf O Hf O Hf Hf O O O O O Hf Hf O O Hf O O O La Ca O O La Ca O Ca La O O O O Ca O La O O", "tags": "011010011110010011100101011000111100001111111011100001110000000000111001221111211121211221222121121212211212212121211212122122221122111121222112111111111111111111", "positions_angstrom": [[1.5, 6.109, 8.64], [9.691, 10.789, 12.447], [7.83, 9.306, 11.298], [9.453, 1.032, 5.313], [1.624, 10.186, 11.852], [4.208, 8.184, 6.318], [9.647, 2.476, 6.108], [0.748, 0.694, 12.797], [1.918, 8.827, 10.969], [5.923, 7.53, 11.158], [7.156, 4.099, 9.554], [3.072, 6.487, 8.507], [7.533, 4.379, 8.009], [1.033, 2.179, 12.151], [8.498, 3.562, 5.695], [2.8, 2.696, 7.632], [2.133, 1.586, 9.861], [0.533, 3.74, 10.105], [1.949, 7.693, 12.075], [9.347, 2.106, 7.671], [7.524, 4.675, 6.423], [9.953, 4.768, 10.815], [7.769, 8.031, 7.752], [2.947, 3.678, 11.152], [6.704, 9.218, 7.782], [0.291, 7.101, 9.002], [8.119, 7.135, 12.836], [3.265, 4.152, 5.548], [8.193, 6.123, 6.039], [9.105, 8.671, 5.512], [1.648, 2.803, 10.814], [10.38, 4.923, 12.358], [9.116, 0.57, 9.837], [6.118, 1.869, 11.218], [9.963, 10.041, 5.825], [0.976, 9.902, 5.305], [5.645, 8.907, 6.597], [2.952, 1.328, 8.497], [5.322, 2.894, 12.151], [3.393, 3.884, 13.71], [7.036, 8.168, 12.2], [5.119, 6.184, 10.781], [8.539, 0.255, 11.324], [4.073, 3.917, 12.282], [9.929, 6.275, 10.102], [2.338, 2.895, 6.076], [5.308, 0.444, 11.097], [3.773, 6.564, 9.963], [6.057, 5.205, 9.937], [3.351, 7.867, 7.671], [0.69, 3.065, 5.944], [9.98, 10.101, 7.447], [4.397, 5.188, 6.186], [4.728, 10.088, 9.839], [5.823, 9.144, 9.147], [4.683, 5.447, 12.169], [5.934, 4.643, 5.983], [2.359, 10.478, 5.92], [3.961, 5.355, 7.754], [3.424, 9.337, 5.498], [2.252, 0.192, 7.552], [2.692, 1.472, 5.326], [4.458, 0.77, 8.761], [8.807, 7.499, 6.645], [10.143, 7.243, 7.508], [4.354, 6.725, 5.571], [0.89, 8.466, 9.72], [8.456, 4.195, 10.511], [6.495, 2.621, 9.818], [9.003, 0.622, 8.228], [7.481, 0.161, 7.799], [3.431, 9.282, 10.4], [4.114, 4.146, 22.715], [5.264, 2.395, 23.14], [8.328, 7.681, 18.921], [0.507, 2.095, 17.279], [10.716, 6.187, 17.098], [3.382, 0.394, 15.603], [10.514, 2.405, 23.144], [1.621, 9.434, 19.55], [6.643, 7.733, 17.54], [1.762, 2.185, 19.264], [2.822, 2.402, 23.09], [4.748, 3.956, 17.761], [5.585, 4.146, 21.326], [9.435, 5.886, 18.852], [1.562, 6.058, 19.502], [5.584, 7.648, 21.323], [10.511, 9.404, 23.138], [5.677, 9.652, 17.859], [8.069, 9.402, 23.089], [8.111, 7.652, 21.132], [5.585, 0.649, 21.321], [1.861, 0.392, 17.219], [2.82, 9.399, 23.086], [6.957, 9.485, 19.474], [7.349, 4.16, 17.472], [2.864, 0.654, 21.131], [9.695, 0.561, 17.108], [2.862, 7.653, 21.126], [8.875, 9.365, 14.873], [5.261, 9.398, 23.136], [5.259, 5.896, 23.138], [6.938, 5.866, 19.49], [5.835, 5.756, 17.757], [1.45, 9.404, 21.613], [2.826, 0.451, 19.0], [8.113, 4.15, 21.134], [10.51, 5.901, 23.14], [9.442, 9.293, 19.14], [8.068, 5.905, 23.089], [1.606, 7.632, 17.265], [6.703, 2.398, 21.614], [8.547, 0.516, 18.952], [1.453, 2.405, 21.615], [4.58, 1.051, 18.053], [10.49, 6.095, 15.103], [8.114, 0.654, 21.133], [5.411, 5.756, 15.769], [8.071, 2.402, 23.091], [6.096, 2.416, 17.591], [4.112, 7.647, 22.712], [9.362, 7.651, 22.717], [8.517, 4.115, 19.098], [6.699, 5.898, 21.614], [9.366, 4.151, 22.718], [2.818, 5.903, 23.082], [4.117, 0.648, 22.714], [7.011, 2.418, 19.472], [4.151, 3.939, 15.604], [6.701, 9.4, 21.614], [0.334, 7.653, 21.327], [9.219, 7.566, 17.017], [7.154, 0.612, 17.352], [2.597, 9.154, 14.961], [5.686, 2.549, 15.664], [9.366, 0.654, 22.718], [2.61, 7.718, 19.044], [0.336, 0.657, 21.327], [2.863, 4.148, 21.129], [1.448, 5.902, 21.611], [4.961, -0.978, 16.032], [2.643, 2.585, 16.134], [0.334, 4.152, 21.325], [7.552, 7.613, 15.174], [0.454, 9.349, 16.122], [10.055, 2.656, 15.564], [7.526, 1.412, 11.898], [2.642, 4.273, 18.636], [3.924, 9.391, 13.038], [2.622, 5.233, 16.017], [10.399, 7.055, 13.021], [1.047, 4.006, 14.453], [4.062, 6.512, 18.266], [0.524, 4.191, 17.456], [3.816, 0.869, 13.843], [6.178, 8.768, 13.433], [3.514, 7.32, 15.885], [4.043, 9.209, 18.865], [8.563, 1.007, 15.033], [9.568, 2.379, 18.864], [0.789, 0.708, 14.372]]}, "run_times": ["melt and quench of 2 cells with the learned potential PET-MAD, 64 runs (162 atoms): 2,109 to 5,651 s each on 4 vCPUs (AMD EPYC, Intel Xeon).", "r²SCAN relaxation, 128 runs (162 atoms): 99 to 1,797 s each on 16 vCPUs (AMD EPYC, Intel Xeon).", "HSE06 single point, 4 runs (162 atoms): 420 to 709 s each on 16 vCPUs (AMD EPYC)."]}